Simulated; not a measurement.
{"formula": "LuNiGe2", "space_group": "Cmcm", "property": "plasma frequency and Fermi velocity", "method": {"name": "r²SCAN", "program": "The DFT code and BoltzTraP2 26.3.1", "known_error": "In our tests on 28 metals, its plasma frequencies missed the measured ones by 13% in the median and were mostly too high, most of all in the magnets Fe and FeSn, at 1.7 and 2.6 times the measured."}, "notes": ["BoltzTraP2 interpolated the bands from 709 irreducible k-points. The sums over the Fermi surface are at 300 K, without spin–orbit coupling. The plasma frequency is Drude's, unscreened. All electrons are taken to have one mean free path λ, which isn't calculated. Correlations that make electrons heavier are left out.", "The remaining notes are on the crystal's structure and ground state.", "A real form can lie above another if it is made at high pressure or temperature. DFT can also misrank two forms, as r²SCAN puts rutile above anatase, and hcp Co above bcc."], "structure": {"cell": {"a": 3.949, "b": 16.888, "c": 4.057}, "sites": [["Lu", "4c", 0, 0.107, 0.25], ["Ni", "4c", 0, 0.3252, 0.25], ["Ge", "4c", 0, 0.459, 0.25], ["Ge", "4c", 0, 0.7482, 0.25]], "relaxed_in": "r²SCAN", "starting_structure": "a calculated one from the Materials Project"}, "values": {"plasma_frequency_eV": 4.7, "rms_fermi_velocity_1e5_m_per_s": 6.34, "resistivity_times_mean_free_path_1e-16_ohm_m2": 15.0, "lowest_plasma_frequency_eV": 3.54, "highest_plasma_frequency_eV": 5.23, "resistivity_times_mean_free_path_along_best_axis_1e-16_ohm_m2": 12.3, "resistivity_times_mean_free_path_along_worst_axis_1e-16_ohm_m2": 24.5}, "ground_state": {"method": "r²SCAN", "program": "dft", "energy_above_hull_meV_per_atom": 27, "magnetic_order": "none"}, "notes_on_the_results": {"notes": ["The plasma frequency is 5.23 eV along a, 5.13 along c and 3.54 along b, with a root mean square of 4.70. On their own k-mesh, these sums have 0.36 states per eV and atom at the Fermi level.", "The resistivity times λ is 12.3 × 10⁻¹⁶ Ω m² along c, 12.9 along a and 24.5 along b, with a harmonic mean of 15.0.", "The remaining notes are on the crystal's structure and ground state.", "The crystal lies 27 meV per atom above another structure of this formula, a measured one (COD 4310640) in space group Immm."]}, "run_times": {"this_property": ["r²SCAN single point with band energies (8 atoms, 384 k-points, bands at 112 k-points): 33 s on 4 vCPUs (AMD EPYC).", "r²SCAN single point with band energies, 4 runs (8 atoms, 384 k-points): from 14 s (bands at 292 k-points) to 17 s (bands at 320 k-points) on 16 vCPUs (AMD EPYC), summing to 64 s.", "BoltzTraP2, band interpolation and Boltzmann transport, 3 runs (8 atoms, 5 bands): from 6 s (112 irreducible k-points) to 8 s (709 irreducible k-points) on 4 vCPUs (AMD EPYC), summing to 20 s.", "Together these used 21 vCPU-minutes."]}}